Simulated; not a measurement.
{"material": "amorphous SiO₂/largely crystalline HfO₂ with an oxide layer of 50% Be and 50% Sn", "family": "dipole layers between amorphous silica and largely crystalline hafnia", "design": {"dopant": "Sn", "codopant": "Be", "share": 50}, "added_cations_1e14_per_cm2": {"Be": 3.63, "Sn": 3.63}, "method": "Learned potentials made this structure. NEP89 quenched the two films, and PET-MAD relaxed them, and then, with every mass set to 25 u, melted the middle of the stack at 5000 K, held it at 3200 K for 4.5 ps, cooled it to 1400 K in 9 ps and then to 100 K, and relaxed it. r²SCAN at 500 eV (PAW, Γ point, dipole correction) then relaxed it for up to 12 steps, towards 0.12 eV/Å. Atoms tagged 0 stayed where the potentials put them, and those tagged 2 moved as one body. The undoped stacks' and crystalline oxides' values were calculated beforehand in the DFT code, with the same PAW files. A threshold shift is the vacuum step of a blank, which is the same stack with a layer of HfO₂, less this stack's.", "check_against_measurements": "This method missed its check: for six elements, differences between mean shifts were 0.32 V off, where 0.25 was allowed and predicting no change gives 0.44. That supports a large change's direction, and not its size. The other quantities are unchecked. No measured shift was compared for Be. No measured shift was compared for Sn.", "limits": "There is no silicon channel, gate metal or fixed charge, and the layer was put at the interface by hand. The potentials have no explicit long-range electrostatics. PET-MAD's energies favour large dipoles more than r²SCAN's do, so it probably exaggerates differences between layers. The slab's free faces can set its gap. The melt's height is fixed by an assumed volume for each oxide, which the added thickness mostly repeats.", "note": "This is one small glass. Its step scatters from glass to glass by 0.6 to 1.2 V, depending on the layer, so only the mean of many is a prediction. A state's shares are as the DFT code divides it among the atoms, and another division would give other shares.", "zero_of_the_shifts": "The blank only adds HfO₂ to HfO₂, which should shift nothing, yet its vacuum step lies 0.26 ± 0.05 V from that of the stack with no layer, for an unknown cause. So the zero of these shifts is unsure by about that much, and those from the blank were mostly more negative than the measured ones.", "threshold_shift_of_all_cells_V": {"mean": -0.002, "standard_error": 0.074, "cells": 120, "mean_from_the_stack_with_no_layer": 0.257}, "r2SCAN": {"vacuum_step_hafnia_less_silica_eV": -1.6, "slab_gap_eV": 2.552, "highest_filled_state_shares": {"O": 0.95, "Si": 0.0, "Hf": 0.05, "Be": 0.0, "Sn": 0.0}, "lowest_empty_state_shares": {"O": 0.56, "Si": 0.02, "Hf": 0.07, "Be": 0.01, "Sn": 0.34}, "threshold_shift_V": 0.007, "largest_force_left_eV_per_angstrom": 0.098, "dopants": {"Be": {"effective_coordination_number": 3.12, "oxygen_bond_angstrom": 1.572, "share_of_its_oxygens_on_Si": 0.08, "share_of_its_oxygens_on_Hf": 0.83}, "Sn": {"effective_coordination_number": 4.41, "oxygen_bond_angstrom": 1.979, "share_of_its_oxygens_on_Si": 0.4, "share_of_its_oxygens_on_Hf": 0.6}}, "Si_O_Si_bridges": 43, "oxygens_on_one_Si": 10, "O_O_bonds": 0}, "structure_from_the_learned_potentials": {"cell_angstrom": [10.5, 10.5, 28.0], "elements": "O O O Si O Si O Si O O O Si Si O Si O Si O O Si O O O Si Si O O O Si Si O Si O Si O Si O Si O Si O O Si O Si O O O O Si O O O O O O O O O O Si O Si O Si O O O O O Si O O O O O Hf O Hf Hf Hf Hf O O O O Hf O O Hf O O Hf O O Hf O O Hf O O O Hf O O O O Hf O Hf Hf O O O Hf O Hf O Hf O Hf O O Hf O O O O O O O O O O Hf Hf O Hf O Hf O O Hf O Be O Sn O O O O Sn Sn O O Sn Be O O O Be O O Be", "tags": "00010110010111000001011011011100011010101001101101001010110000110101000111112111221121212222221222112111212122122211121211122221211211212212211211111111111111111111", "positions_angstrom": [[5.747, 2.725, 7.456], [1.735, 3.892, 5.487], [0.318, 4.396, 7.634], [6.095, 3.292, 8.932], [6.294, 5.914, 7.316], [3.587, 3.946, 10.504], [2.214, 3.984, 9.639], [0.259, 4.372, 6.006], [9.318, 0.576, 5.226], [9.526, 4.721, 12.864], [5.131, 6.697, 5.22], [9.557, 8.377, 10.743], [0.945, 4.846, 9.082], [3.557, 4.928, 11.816], [8.843, 1.992, 5.886], [10.344, 5.91, 5.603], [7.461, 5.685, 8.418], [9.013, 8.357, 5.865], [1.593, 8.544, 7.59], [6.848, 7.974, 10.246], [6.5, 4.325, 5.265], [5.642, 8.825, 9.603], [0.997, 0.748, 11.989], [5.953, 2.95, 5.867], [1.633, 7.929, 9.066], [6.742, 7.981, 11.87], [3.918, 0.04, 8.452], [10.32, 4.816, 10.26], [10.251, 5.558, 11.73], [4.247, 8.95, 8.806], [9.634, 3.344, 5.396], [9.035, 6.769, 6.067], [1.346, 0.962, 8.258], [2.547, 5.44, 13.034], [5.922, 2.791, 12.599], [6.416, 5.857, 5.687], [0.415, 8.511, 9.91], [2.049, 9.017, 6.107], [6.282, 2.104, 10.016], [10.226, 0.905, 8.289], [6.955, 6.437, 9.749], [4.352, 7.884, 7.559], [3.193, 3.701, 6.215], [1.528, 6.341, 8.922], [6.846, 7.332, 13.36], [0.735, 9.336, 5.25], [3.032, 8.397, 9.741], [6.495, 5.774, 13.347], [9.304, 1.963, 7.455], [5.38, 1.917, 11.357], [8.743, 6.346, 7.64], [9.842, 10.011, 7.562], [0.238, 1.64, 14.524], [4.4, 3.028, 5.302], [8.256, 8.63, 9.807], [3.531, 5.275, 6.696], [4.881, 4.242, 9.524], [0.535, 9.08, 14.229], [7.236, 1.981, 5.551], [2.794, 10.474, 6.214], [9.833, 9.723, 5.962], [7.792, 6.409, 5.112], [9.982, 0.625, 11.421], [8.897, 1.492, 12.266], [3.943, 6.858, 6.322], [9.818, 0.966, 9.851], [7.516, 4.09, 8.735], [9.45, 6.951, 11.475], [2.828, 7.73, 5.509], [3.059, 2.506, 7.338], [2.815, 0.906, 7.567], [5.415, 0.357, 11.772], [7.63, 3.306, 17.32], [0.236, 10.044, 18.173], [2.72, 1.362, 15.025], [4.162, 7.292, 16.752], [0.417, 5.653, 22.458], [2.007, 2.966, 19.319], [1.576, 0.148, 13.769], [0.801, 1.447, 18.835], [2.168, 8.317, 21.353], [7.415, 5.654, 22.458], [8.184, 3.234, 14.505], [2.2, 4.187, 14.024], [7.417, 6.906, 20.874], [0.397, 2.42, 17.158], [9.166, 8.317, 21.356], [5.696, 3.012, 19.221], [7.414, 4.182, 21.07], [5.663, 3.066, 21.36], [0.415, 9.432, 21.07], [9.164, 4.506, 22.885], [7.417, 0.401, 22.464], [7.414, 1.655, 20.882], [5.338, 3.963, 15.607], [0.416, 0.4, 22.464], [5.67, 9.754, 22.885], [2.166, 4.504, 22.887], [3.575, 8.178, 15.158], [2.536, 0.391, 18.374], [7.418, 9.435, 21.066], [3.139, 2.952, 16.959], [9.548, 3.997, 17.491], [4.891, 9.934, 15.703], [5.661, 1.698, 22.836], [9.143, 8.245, 19.189], [2.164, 6.946, 22.825], [0.278, 6.85, 18.572], [5.666, 6.949, 22.828], [3.914, 5.653, 22.456], [5.102, 4.008, 17.568], [3.912, 4.18, 21.067], [9.164, 9.752, 22.888], [9.167, 1.696, 22.836], [3.653, 0.804, 16.777], [2.125, 7.957, 18.88], [6.868, 10.12, 16.484], [2.163, 1.694, 22.838], [7.361, 7.11, 18.595], [5.663, 4.508, 22.882], [1.54, 3.022, 15.468], [5.664, 8.125, 19.218], [3.362, 9.664, 13.55], [2.164, 3.063, 21.362], [0.415, 6.905, 20.872], [3.916, 6.906, 20.872], [2.168, 9.751, 22.883], [8.941, 5.753, 18.381], [9.168, 6.947, 22.83], [3.534, 5.037, 18.397], [0.92, 5.017, 18.077], [0.416, 1.653, 20.88], [10.253, 4.295, 15.566], [5.713, 1.084, 17.423], [9.164, 3.065, 21.361], [4.06, 6.954, 18.654], [3.913, 1.654, 20.88], [5.668, 8.317, 21.353], [8.795, 10.287, 15.58], [3.918, 0.401, 22.463], [3.92, 9.433, 21.069], [7.469, 8.246, 16.9], [7.327, 1.924, 18.729], [0.416, 4.18, 21.07], [9.444, 4.212, 14.254], [3.859, 2.42, 11.034], [8.743, 1.32, 14.197], [5.649, 8.217, 14.101], [8.055, 0.095, 18.171], [3.097, 6.657, 13.957], [6.788, 0.653, 14.522], [5.298, 10.164, 13.574], [6.396, 3.972, 14.025], [8.256, 7.611, 14.102], [2.458, 9.455, 16.366], [9.55, 8.427, 15.314], [9.294, 9.644, 18.454], [9.289, 2.656, 19.187], [10.48, 7.517, 16.745], [9.54, 9.591, 11.794], [2.264, 4.11, 18.323], [1.245, 5.955, 12.211], [5.96, 5.747, 18.148], [1.778, 9.493, 17.853]]}, "structure_after_r2SCAN": {"cell_angstrom": [10.5, 10.5, 28.0], "elements": "O O O Si O Si O Si O O O Si Si O Si O Si O O Si O O O Si Si O O O Si Si O Si O Si O Si O Si O Si O O Si O Si O O O O Si O O O O O O O O O O Si O Si O Si O O O O O Si O O O O O Hf O Hf Hf Hf Hf O O O O Hf O O Hf O O Hf O O Hf O O Hf O O O Hf O O O O Hf O Hf Hf O O O Hf O Hf O Hf O Hf O O Hf O O O O O O O O O O Hf Hf O Hf O Hf O O Hf O Be O Sn O O O O Sn Sn O O Sn Be O O O Be O O Be", "tags": "00010110010111000001011011011100011010101001101101001010110000110101000111112111221121212222221222112111212122122211121211122221211211212212211211111111111111111111", "positions_angstrom": [[5.747, 2.725, 7.456], [1.735, 3.892, 5.487], [0.318, 4.396, 7.634], [6.093, 3.302, 8.923], [6.294, 5.914, 7.316], [3.566, 3.95, 10.438], [2.188, 4.014, 9.599], [0.259, 4.372, 6.006], [9.318, 0.576, 5.226], [9.443, 4.767, 12.78], [5.131, 6.697, 5.22], [9.564, 8.433, 10.692], [0.913, 4.873, 9.069], [3.548, 4.916, 11.758], [8.843, 1.992, 5.886], [10.344, 5.91, 5.603], [7.461, 5.685, 8.418], [9.013, 8.357, 5.865], [1.593, 8.544, 7.59], [6.885, 8.017, 10.165], [6.5, 4.325, 5.265], [5.68, 8.861, 9.529], [0.946, 0.773, 11.912], [5.953, 2.95, 5.867], [1.638, 7.963, 9.08], [6.784, 8.077, 11.784], [3.918, 0.04, 8.452], [10.258, 4.81, 10.208], [10.202, 5.578, 11.656], [4.256, 8.958, 8.791], [9.634, 3.344, 5.396], [9.035, 6.769, 6.067], [1.346, 0.962, 8.258], [2.503, 5.416, 12.937], [5.76, 2.691, 12.634], [6.416, 5.857, 5.687], [0.464, 8.622, 9.94], [2.049, 9.017, 6.107], [6.273, 2.129, 10.02], [10.226, 0.905, 8.289], [6.968, 6.46, 9.737], [4.352, 7.884, 7.559], [3.193, 3.701, 6.215], [1.461, 6.383, 8.955], [6.773, 7.315, 13.216], [0.735, 9.336, 5.25], [3.06, 8.387, 9.738], [6.396, 5.767, 13.051], [9.304, 1.963, 7.455], [5.308, 1.893, 11.301], [8.743, 6.346, 7.64], [9.842, 10.011, 7.562], [0.157, 1.589, 14.446], [4.4, 3.028, 5.302], [8.298, 8.645, 9.703], [3.531, 5.275, 6.696], [4.874, 4.256, 9.487], [0.511, 8.976, 14.021], [7.236, 1.981, 5.551], [2.794, 10.474, 6.214], [9.833, 9.723, 5.962], [7.792, 6.409, 5.112], [9.923, 0.668, 11.375], [8.846, 1.562, 12.19], [3.943, 6.858, 6.322], [9.767, 0.998, 9.817], [7.516, 4.09, 8.735], [9.46, 7.001, 11.402], [2.828, 7.73, 5.509], [3.059, 2.506, 7.338], [2.815, 0.906, 7.567], [5.34, 0.319, 11.653], [7.55, 3.306, 17.123], [0.13, 10.093, 17.993], [2.653, 1.344, 14.851], [4.091, 7.384, 16.616], [0.293, 5.724, 22.284], [1.91, 3.039, 19.135], [1.52, 0.105, 13.661], [0.712, 1.489, 18.674], [2.044, 8.388, 21.179], [7.292, 5.724, 22.284], [8.098, 3.251, 14.381], [2.143, 4.161, 13.906], [7.294, 6.977, 20.7], [0.352, 2.502, 17.03], [9.042, 8.388, 21.182], [5.584, 3.066, 19.032], [7.291, 4.253, 20.896], [5.54, 3.137, 21.186], [0.292, 9.503, 20.896], [9.041, 4.576, 22.711], [7.294, 0.472, 22.29], [7.29, 1.726, 20.708], [5.299, 4.228, 15.469], [0.292, 0.471, 22.29], [5.547, 9.825, 22.711], [2.042, 4.574, 22.714], [3.466, 8.188, 15.005], [2.43, 0.428, 18.194], [7.295, 9.505, 20.893], [3.21, 2.868, 16.714], [9.43, 4.05, 17.345], [4.81, 9.938, 15.53], [5.537, 1.769, 22.662], [9.009, 8.316, 19.018], [2.041, 7.017, 22.652], [0.122, 6.971, 18.43], [5.542, 7.019, 22.654], [3.791, 5.724, 22.282], [4.91, 4.048, 17.404], [3.789, 4.251, 20.894], [9.04, 9.823, 22.714], [9.044, 1.767, 22.662], [3.602, 0.813, 16.625], [1.994, 8.033, 18.706], [6.793, 10.092, 16.335], [2.04, 1.764, 22.665], [7.206, 7.122, 18.455], [5.54, 4.578, 22.708], [1.488, 2.989, 15.334], [5.534, 8.209, 19.056], [3.294, 9.638, 13.383], [2.04, 3.134, 21.189], [0.292, 6.976, 20.699], [3.793, 6.977, 20.698], [2.045, 9.822, 22.709], [8.789, 5.816, 18.196], [9.045, 7.017, 22.656], [3.339, 5.11, 18.178], [0.726, 5.116, 18.034], [0.292, 1.724, 20.707], [10.187, 4.31, 15.438], [5.632, 1.067, 17.277], [9.04, 3.136, 21.188], [3.946, 7.019, 18.5], [3.789, 1.725, 20.707], [5.545, 8.388, 21.18], [8.74, 10.224, 15.426], [3.794, 0.471, 22.289], [3.797, 9.504, 20.895], [7.311, 8.235, 16.768], [7.209, 1.964, 18.544], [0.292, 4.251, 20.897], [9.359, 4.231, 14.153], [3.807, 2.41, 10.934], [8.665, 1.328, 14.105], [5.572, 8.189, 13.949], [7.969, 0.142, 17.985], [3.034, 6.626, 13.864], [6.743, 0.604, 14.384], [5.229, 10.142, 13.45], [6.327, 4.026, 13.881], [8.158, 7.462, 14.035], [2.318, 9.477, 16.166], [9.501, 8.396, 15.083], [9.187, 9.693, 18.254], [9.18, 2.712, 19.018], [10.366, 7.546, 16.576], [9.448, 9.642, 11.75], [2.021, 4.346, 18.374], [1.211, 5.936, 12.115], [5.768, 5.787, 18.088], [1.664, 9.551, 17.664]]}, "run_times": ["melt and quench of 2 cells with the learned potential PET-MAD, 64 runs (164 atoms): 2,167 to 7,486 s each on 4 vCPUs (AMD EPYC, Intel Xeon).", "r²SCAN relaxation, 128 runs (164 atoms): 135 to 988 s each on 16 vCPUs (AMD EPYC, Intel Xeon).", "HSE06 single point, 4 runs (164 atoms): 730 to 1,393 s each on 16 vCPUs (AMD EPYC, Intel Xeon)."]}